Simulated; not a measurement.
{"formula": "RbNa2Mn3(P2O7)2Cl", "space_group": "C2/c", "property": "band gap and magnetic moments under pressure", "method": {"name": "r²SCAN+U (U = 1.7 eV on Mn), from cells of slightly less and more volume with the shape and atoms relaxed, at 0 K", "program": "dft", "known_error": "In our tests of r²SCAN on nine mostly stiff crystals without moments, the gap's dE/d ln V was on average 1.0 eV from the measured one and its dE/dP 7 meV per GPa, though a soft crystal's error per GPa can be many times that, and those tests say nothing of a magnet's slopes."}, "notes": ["The remaining notes are on the crystal's structure and ground state.", "In our tests on oxides of divalent Mn or Ni, the gap in r²SCAN with a U was mostly too narrow, by up to 1.8 eV.", "r²SCAN+U can choose the wrong magnetic order, or give one to a crystal that really has none."], "caution": "Some of these results are doubtful; see the notes after them.", "structure": {"cell": {"a": 21.173, "b": 5.243, "c": 13.857, "beta": 119.55}, "sites": [["Rb", "4a", 0, 0, 0], ["Na", "8f", 0.2208, 0.0269, 0.1544], ["Mn", "4e", 0, 0.5522, 0.25], ["Mn", "8f", 0.1565, 0.0126, 0.8443], ["P", "8f", 0.1184, 0.4948, 0.6702], ["P", "8f", 0.1581, 0.4848, 0.4932], ["O", "8f", 0.0405, 0.5005, 0.6457], ["O", "8f", 0.1076, 0.4525, 0.0478], ["O", "8f", 0.1189, 0.3713, 0.8832], ["O", "8f", 0.1547, 0.2359, 0.7076], ["O", "8f", 0.1585, 0.1976, 0.4786], ["O", "8f", 0.1664, 0.2907, 0.2447], ["O", "8f", 0.2317, 0.4052, 0.0735], ["Cl", "4e", 0, 0.0403, 0.25]], "relaxed_in": "r²SCAN+U (U = 1.7 eV on Mn)", "starting_structure": "a measured one from the Crystallography Open Database"}, "values": {"gap_slope_with_pressure_meV_per_GPa": 7.3, "gap_slope_with_log_volume_eV": -0.43, "least_direct_gap_slope_with_log_volume_eV": -0.16, "log_moment_slope_with_log_volume": 0.04, "hydrostatic_bulk_modulus_GPa": 59.1}, "ground_state": {"method": "r²SCAN+U", "program": "dft", "energy_above_hull_meV_per_atom": 0, "band_gap_eV": 4.19, "magnetic_order": "antiferromagnetic"}, "notes_on_the_results": {"notes": ["With 2% less and more volume (steps of 0.02 in ln V), and the shape and atoms relaxed, in the same magnetic order, the pressure changes by +1.25 and −1.12 GPa, which is a bulk modulus of 59.1 GPa. Each 1% of volume changes a by 0.36%, b by 0.31% and c by 0.19%, and the angles too.", "The r²SCAN+U gap changes by +11 meV when squeezed and by −6 meV when stretched, so dE/d ln V is −0.43 eV and dE/dP is 7.3 meV per GPa. The two sides differ, so that slope is rough.", "The least direct gap changes by +5 meV when squeezed and by −1 meV when stretched, so its dE/d ln V is −0.16 eV and its dE/dP is 2.7 meV per GPa. The two sides differ, so that slope is rough.", "The integral of the spin density's size, which is 0.59 μB per atom, changes by −0.09% when squeezed and by +0.08% when stretched, so d ln m/d ln V is 0.04.", "A slope of under 1 eV in the volume is within the method's error, so even its sign is unsure."]}, "run_times": {"this_property": ["r²SCAN+U relaxation in a fixed cell, 9 runs (100 atoms, 36 k-points, spin-polarised): from 11 min (7 steps) to 40 min (8 steps) on 16 vCPUs, summing to 3.7 h.", "r²SCAN+U single point with band energies, 3 runs (100 atoms, 36 k-points, bands at 35 k-points, spin-polarised): 12 min each on 16 vCPUs (Intel Xeon), summing to 36 min.", "Together these used 69 vCPU-hours."]}}